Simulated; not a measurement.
{"formula": "LaYZn2As2O2", "space_group": "P4mm", "property": "point defect", "of": {"defect": "O vacancy"}, "method": {"name": "DD-RSH-CAM supercell at one k-point, with the atoms held where r²SCAN left them after a search in PBEsol, and corrected for its size", "program": "VASP 6.6.1, with our DFT code for the band gap and the permittivities, and pydefect 0.10.1 for the correction", "known_error": "Seven anion vacancies' levels were 0.2 eV from measured ones on average."}, "notes": ["Charges from +2 to 0 were calculated, in a supercell of 64 atoms whose images lie 11.4 Å apart. There, at one mean-value k-point, away from Γ, VASP relaxed six defect structures with PBEsol, and then, with r²SCAN, the best at each charge that the defect held. A relaxation stops, often at its first step in the second functional, once it is predicted to gain under 4 meV more in the first or 8 meV in the second, and that gain is counted. One that runs out of steps may have up to 50 meV left. The size correction (after Kumagai and Oba) uses a static permittivity of 19 to 28 by axis.", "In our tests on nine oxides of Zn, Cd or main-group metals, DD-RSH-CAM's gap was always wider than the measured one, by 0.7 eV on average. So this gap may be too wide, and levels may lie nearer one edge or both than is given.", "The remaining notes are on the crystal's structure and ground state.", "The gap in r²SCAN is typically 20 to 30% too narrow, by our tests."], "caution": "Some of these results are doubtful; see the notes after them.", "structure": {"cell": {"a": 4.014, "c": 9.005}, "sites": [["La", "1a", 0, 0, 0], ["Y", "1b", 0.5, 0.5, 0.2555], ["Zn", "2c", 0.5, 0, 0.6294], ["As", "1a", 0, 0, 0.456], ["As", "1b", 0.5, 0.5, 0.8042], ["O", "2c", 0.5, 0, 0.1415]], "relaxed_in": "r²SCAN", "starting_structure": "a calculated one from the Open Quantum Materials Database"}, "values": {"host_band_gap_eV": 1.78, "stable_charges": [2, 1, 0], "further_charges_may_be_stable": true, "transition_levels": [{"charges": "+2/+1", "above_valence_band_eV": 0.52, "below_conduction_band_eV": 1.26}, {"charges": "+1/0", "above_valence_band_eV": 1.35, "below_conduction_band_eV": 0.43}]}, "ground_state": {"method": "r²SCAN", "program": "our DFT code", "energy_above_hull_meV_per_atom": 10, "magnetic_order": "none"}, "notes_on_the_results": {"notes": ["VASP then ran DD-RSH-CAM on three of the defect's structures and on the perfect cell, with the atoms held. Those are the states that were stable in r²SCAN or might become so, and the hybrid hasn't tested any other charge. The valence-band top is the perfect cell's highest level, moved by r²SCAN's step from its k-point to the true top, and the gap of 1.8 eV is DD-RSH-CAM's by our DFT code. DD-RSH-CAM's share of exact exchange falls from 100% at short range to 11% at long range, which is the inverse of the crystal's electronic permittivity, and is half way between at 0.4 Å.", "As the Fermi level rises through the gap, the defect's charge goes from +2 to +1, then 0. (+2/+1) lies 0.52 eV above the valence-band top and 1.26 eV below the conduction-band bottom. (+1/0) lies 1.35 eV above the valence-band top and 0.43 eV below the conduction-band bottom. No negative state was found to be stable in the gap.", "Counting from the valence-band top, the study from r²SCAN's energies, in HSE06's gap of 1.6 eV, has (+2/+1) at 0.46 eV; (+1/0) at 1.30 eV. That puts (+2/+1) 1.11 eV and (+1/0) 0.28 eV below HSE06's conduction-band bottom. Not all of that study's levels are settled.", "At a charge of +2, its 2 nearest Y (at first 2.25 Å away) move about 0.35 Å outwards, and its 2 nearest La (at first 2.38 Å away) move about 0.15 Å outwards. At a charge of +1, with one unpaired electron and 83% of the atoms' spin on two Y and two La, its 2 nearest Y (at first 2.25 Å away) move about 0.2 Å outwards, and its 2 nearest La (at first 2.38 Å away) move about 0.05 Å outwards. At a charge of 0, its 2 nearest Y (at first 2.25 Å away) move about 0.1 Å outwards, and its 2 nearest La (at first 2.38 Å away) move about 0.05 Å outwards.", "No run was made at a negative charge, since the search stops where PBEsol shows no level of the defect's own for more electrons, so such a state isn't ruled out."]}, "run_times": {"this_property": ["Our DFT code, r²SCAN DFPT permittivity and Born charges with their ground state (8 atoms, 144 k-points, 486-point k-mesh for the density and further k-points of its own for the field's response): 63 s on 16 vCPUs (AMD EPYC).", "Our DFT code, RPA@r²SCAN dielectric matrix at one q-point with its ground state (8 atoms, 4 k-points, 1,302 empty bands, 150 eV screening cutoff): 29 s on 16 vCPUs (Intel Xeon).", "Our DFT code, DD-RSH-CAM single point (8 atoms, 147 k-points): 67 s on 16 vCPUs (Intel Xeon).", "Our DFT code, DD-RSH-CAM's screened stand-in single point with band energies (8 atoms, 147 k-points, bands at 1 k-point): 1.9 min on 16 vCPUs (Intel Xeon).", "Our DFT code, r²SCAN single point (8 atoms, 64 k-points): 22 s on 4 vCPUs (Intel Xeon).", "Our DFT code, HSE06 single point with band energies (8 atoms, 147 k-points, bands at 1 k-point): 1.8 min on 16 vCPUs (Intel Xeon).", "Our DFT code, r²SCAN single point with band energies (8 atoms, 128 k-points, bands at 4 k-points): 14 s on 4 vCPUs (Intel Xeon).", "Our DFT code, r²SCAN DFPT Γ-point phonons, permittivity and Born charges with their ground state (8 atoms, 144 k-points, 486-point k-mesh for the density and further k-points of its own for the field's response): 90 s on 16 vCPUs (Intel Xeon).", "pydefect, finite-size charge corrections, 8 runs: 2 to 4 s each on 4 vCPUs, summing to 23 s.", "Its runs, timed or not, include those on the perfect crystal, and the semilocal search for the defect's structures."]}}